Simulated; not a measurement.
{"formula": "CoSb3", "space_group": "Im-3", "property": "band gap under pressure", "method": {"name": "r²SCAN, from cells of slightly less and more volume with the shape and atoms relaxed, at 0 K", "program": "dft", "known_error": "In our tests of r²SCAN on nine mostly stiff crystals without moments, the gap's dE/d ln V was on average 1.0 eV from the measured one and its dE/dP 7 meV per GPa, though a soft crystal's error per GPa can be many times that."}, "notes": ["The slopes leave out spin–orbit coupling, which can change them."], "caution": "The crystal's structure or ground state is in some doubt; see the notes after the results.", "structure": {"cell": {"a": 9.056}, "sites": [["Co", "8c", 0.25, 0.25, 0.25], ["Sb", "24g", 0, 0.1586, 0.334]], "relaxed_in": "r²SCAN", "starting_structure": "a measured one from the Crystallography Open Database"}, "values": {"gap_slope_with_pressure_meV_per_GPa": 35.4, "gap_slope_with_log_volume_eV": -3.26, "least_direct_gap_slope_with_log_volume_eV": -3.26, "hydrostatic_bulk_modulus_GPa": 92.1}, "measured": ["Measured: bulk modulus 95 GPa (skutterudite (CoAs3 type), powder, high-pressure XRD).", "Measured: bulk modulus 84 GPa (skutterudite).", "Measured: bulk modulus 90 GPa (skutterudite, 298 K, 99% dense)."], "ground_state": {"method": "r²SCAN", "program": "dft", "energy_above_hull_meV_per_atom": 0, "band_gap_eV": 0.43, "band_gap_with_spin_orbit_eV": 0.4, "magnetic_order": "none"}, "notes_on_the_results": {"notes": ["With 2% less and more volume (steps of 0.02 in ln V), and the shape and atoms relaxed, the pressure changes by +1.93 and −1.75 GPa, which is a bulk modulus of 92.1 GPa.", "The r²SCAN gap changes by +66 meV when squeezed and by −64 meV when stretched, so dE/d ln V is −3.26 eV and dE/dP is 35.4 meV per GPa.", "The gap stays direct, so the least direct gap has nearly the same slope.", "The remaining notes are on the crystal's structure and ground state.", "In r²SCAN, a gap as narrow as this crystal's is often half the real one, or less."]}, "run_times": {"this_property": ["r²SCAN relaxation in a fixed cell, 3 runs (16 atoms, 5×5×5 k-mesh, 3 steps): 7 to 10 s each on 16 vCPUs (AMD EPYC), summing to 24 s.", "r²SCAN single point with band energies, 3 runs (16 atoms, 4×4×4 k-mesh, bands at 8 k-points): 8 to 9 s each on 4 vCPUs (AMD EPYC), summing to 26 s.", "Together these used 8.1 vCPU-minutes."]}}